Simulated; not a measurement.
{"formula": "Sr4AuGa3", "space_group": "Pmm2", "property": "orbital make-up of the electronic states", "method": {"name": "r²SCAN, with Löwdin's projections of the states", "program": "our DFT code", "known_error": "In our tests on 61 crystals, our DFT code and VASP agreed within 0.05 eV on a centre and 1 point on a share nine times in ten, but another choice of orbitals often changes a share by 10 to 60% of itself, and typically moves a centre by 0.1 eV, or by 0.3 for an early metal's d and 0.7 for a metal's p."}, "notes": ["Our DFT code projects the states on free atoms' orbitals, made orthogonal by Löwdin's method, and our own script averages over energy, so counts and shares are approximate.", "A shell's centre is the mean energy of the middle 80% of its filled states, over all its element's atoms, and its marks are the means around their 10% and 90% points. Its count includes its share of the bonds, so a formally empty shell has one too.", "Energies are from the Fermi level, and states are counted down to −12 eV, or −17 for Ga 4s and Ga 4p. A shell may have gaps between its marks, so its centre is a mean and needn't be a level. Weight in a distant band can pull a mark far out, and the centre too.", "Densities of states are of both spins, and are converged to about 5%, except beside narrow peaks and in dips. Those at the Fermi level are averaged over about 0.1 eV, so beside a steep edge they take in its tail.", "The rest of the states lies in shells that aren't named, such as most elements' outer s, or in no orbital, as between the atoms. Most metals' empty p shells aren't projected on, so their neighbours' counts and shares take in part of that weight.", "The empty d shell of Sr is projected on for the shares, and not for the counts.", "The d shell of Sr is wide enough to take in part of the neighbours' states, so its weight at the Fermi level can be too high.", "These states are calculated without spin–orbit coupling, which would split Au 5d."], "values": {"filled_shells": {"Au 5d": {"electrons_per_atom": 9.7, "centre_eV": -4.87, "lower_mark_eV": -5.3, "upper_mark_eV": -4.4}, "Ga 4s": {"electrons_per_atom": 1.5, "centre_eV": -5.97, "lower_mark_eV": -7.7, "upper_mark_eV": -2.7}, "Ga 4p": {"electrons_per_atom": 2.9, "centre_eV": -1.55, "lower_mark_eV": -5.0, "upper_mark_eV": -0.2}}, "states_at_the_fermi_level_per_eV_per_atom": 0.79, "mean_states_per_eV_per_atom_in_ranges_from_the_fermi_level": {"−1.5 to 0 eV": 0.61, "−0.3 to 0 eV": 0.73, "0 to 0.3 eV": 0.83, "0 to 1.5 eV": 0.67}, "shares_at_the_fermi_level_percent": {"Ga 4p": 46, "Sr 4d": 40, "Au 5d": 1, "Ga 4s": 1, "the rest": 11}, "states_at_the_fermi_level_per_eV_per_atom_of_its_element": {"Sr 4d": 0.63, "Au 5d": 0.09, "Ga 4s": 0.02, "Ga 4p": 0.98}}, "structure": {"cell": {"a": 4.473, "b": 4.842, "c": 11.381}, "sites": [["Sr", "1a", 0, 0, 0], ["Sr", "1b", 0, 0.5, 0.4978], ["Sr", "1c", 0.5, 0, 0.7146], ["Sr", "1d", 0.5, 0.5, 0.2125], ["Au", "1a", 0, 0, 0.2963], ["Ga", "1b", 0, 0.5, 0.7969], ["Ga", "1c", 0.5, 0, 0.4109], ["Ga", "1d", 0.5, 0.5, 0.9158]], "relaxed_in": "r²SCAN", "starting_structure": "a calculated one from the Alexandria database"}, "ground_state": {"method": "r²SCAN", "program": "our DFT code", "energy_above_hull_meV_per_atom": 46, "magnetic_order": "none"}, "notes_on_the_results": {"notes": ["Within 1.5 eV of the Fermi level the density of states, per eV and atom and averaged over about 0.1 eV, is highest (0.84) at +0.15 eV. Within 1.5 eV of the Fermi level it is lowest (0.43) at −1.10 eV."]}, "run_times": {"this_property": ["Our DFT code, r²SCAN single point with density of states, 2 runs (8 atoms, 192 k-points, 1,260-point k-mesh for the density of states): 51 to 62 s each on 16 vCPUs (AMD EPYC).", "Of these, the runs added for the analysis of the shells (methods run: r²SCAN) used 17 vCPU-minutes.", "Of these, the runs added for the analysis of the Fermi level (methods run: r²SCAN) used 14 vCPU-minutes.", "A calculation may also rest on runs that weren't added for it."]}}